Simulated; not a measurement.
{"formula": "Be2Sn2As3P", "space_group": "C2", "property": "vacancy", "of": {"defect": "P vacancy", "charge": 0}, "method": {"name": "r²SCAN supercell, relaxed in a fixed cell", "program": "dft", "known_error": "In 25 pure metals the vacancy's energy was 0.3 eV from the measured one on average and up to 1.1 eV off, and five vacancies other than O's in compounds with a gap were 0.2 to 1.1 eV too low; no alloy or metallic compound was checked, and of magnetic compounds only two oxides, whose O vacancies were 0.3 and 0.9 eV too high."}, "notes": ["It is in a supercell of 64 atoms that repeats every 11.1 Å.", "In the compound the chemical potential of P is at most its element's, and wherever it is lower, the vacancy costs less by as much.", "Only the neutral defect was calculated, though in a crystal with a gap a charged one may cost less.", "The values leave out spin–orbit coupling."], "structure": {"cell": {"a": 12.473, "b": 5.562, "c": 5.561, "beta": 116.28}, "sites": [["Be", "4c", 0.1214, 0, 0.3804], ["Sn", "4c", 0.1241, 0.4876, 0.87], ["As", "2a", 0, 0.7955, 0], ["As", "4c", 0.2499, 0.7439, 0.6952], ["P", "2b", 0, 0.1954, 0.5]], "relaxed_in": "r²SCAN", "starting_structure": "a calculated one from the Open Quantum Materials Database"}, "values": {"formation_energy_with_its_atom_put_in_its_element_eV": 2.26, "the_same_with_no_atom_moved_eV": 3.14, "element_as": "black P (space group Cmce; measured enthalpies usually start from red P or else from white P, which lies higher)", "change_of_net_moment_muB": 1.0}, "ground_state": {"method": "r²SCAN", "program": "dft", "energy_above_hull_meV_per_atom": 3, "magnetic_order": "none"}, "notes_on_the_results": {"notes": ["Relaxing moves the nearest atoms: 2 Be by 0.50 Å outwards; 2 Sn by 0.34 Å inwards. The only distance that shortens by 0.4 Å or more, to under 3.6 Å, is Sn–Sn, from 3.90 to 3.32 Å.", "The crystal's gap in r²SCAN is 0.99 eV, and the vacancy leaves 1.0 empty states in it, about 0.7 eV above the valence band. Its filled levels lie up to about 0.2 eV above the valence band, so any electrons that it frees lie there or lower.", "A learned potential (PET-OMat) gave DFT its first guess, and found no other low minimum by pushing the atoms around this vacancy. From the undistorted crystal, DFT reached the same energy.", "The remaining notes are on the crystal's structure and ground state.", "At its size, the gap in r²SCAN is typically 20 to 40% too narrow, by our tests, and can be under half the real one."]}, "run_times": {"this_property": ["The learned potential PET-OMat, relaxations of a supercell with a vacancy (63 atoms, 1 defect position): 27 s on 16 vCPUs (Intel Xeon).", "r²SCAN relaxation in a fixed cell, 5 runs (6 k-points): from 21 s (63 atoms, 6 steps) to 75 s (63 atoms, spin-polarised, 4 steps) on 16 vCPUs, summing to 4.0 min.", "r²SCAN single point, 7 runs: from 17 s (8 atoms, 288 k-points) to 3.4 min (63 atoms, 36 k-points, spin-polarised) on 16 vCPUs, summing to 7.0 min.", "r²SCAN single point (8 atoms, 48 k-points): 11 s on 4 vCPUs (Intel Xeon).", "Together these used 3.1 vCPU-hours.", "Its runs, timed or not, include those on the perfect crystal, but not any shared ones behind its element's energy."]}}